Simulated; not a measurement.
{"title": "Selective deposition: HfCp(NMe₂)₃ [(cyclopentadienyl)tris(dimethylamido)hafnium] on a layer of the inhibitor iPrOH [isopropanol] on bare Cu(111)", "layer": {"each_molecule_binds_by": "iPrOH → C₃H₇O* + ½ H₂", "molecules_in_the_full_cell": 5, "molecules_per_nm2": 3.4, "note": "The layer is taken as given here, whether or not it would form and last at a process's temperature."}, "notation": "A star marks what is bound to the surface, and an inhibitor's group is written as its formula in square brackets.", "series": [{"series": "Selective deposition: HfCp(NMe₂)₃ [(cyclopentadienyl)tris(dimethylamido)hafnium] on a layer of iPrOH [isopropanol] on each surface", "what_changes": "the surface"}, {"series": "Selective deposition: each precursor on a layer of iPrOH [isopropanol] on bare Cu(111)", "what_changes": "the precursor"}, {"series": "Selective deposition: HfCp(NMe₂)₃ [(cyclopentadienyl)tris(dimethylamido)hafnium] on a layer of each inhibitor on bare Cu(111)", "what_changes": "the inhibitor"}], "method": {"slab": "The slab was cut from the bulk crystal, with 4 atomic layers. The lowest 2 are held at the bulk's places. Its pattern was then repeated in a wider cell. Learned potentials proposed the layer's packing. For this record DFT relaxed all but the 54 held atoms of the slab's 163 (Cu₁₀₈C₁₅H₃₅O₅), in a periodic cell of 13.08 by 13.08 Å at 120° (1.48 nm²) that is 30 Å high. Those atoms and that height are the full layer's.", "dft": "Plane-wave PAW DFT, with a cutoff of 540 eV (around which the plane waves fade out), a 2×2 mesh of k-points shifted from Γ by 0.5 and 0.5 of a step, Gaussian smearing of 0.2 eV and a dipole correction. Each gas is one molecule in a box, at the same cutoff. Structures were converged on r²SCAN+rVV10's own forces, to 0.05 eV/Å, or at worst 0.1, unless a doubt says otherwise, by our optimiser, in which a learned potential only chooses the next point. Each energy is then a single point with a search for lower electronic states, magnetic ones included. The values in optB88-vdW and rev-vdW-DF2 are such single points on r²SCAN+rVV10's structures, and not those methods' own minima or saddles.", "search": "The structures were proposed by the potential PET-MAD (PET-MAD-S 1.6, learned from r²SCAN without spin), with D3(BJ) added. For binding, the whole precursor was dropped on the layer from up to 28 starts, and the lowest were briefly annealed with the layer. A reaction's own start counts as bound too, unless the potential's way in to it has a hump that would hinder it. A lower start behind such a hump is noted, or listed as a reaction if it binds by over 1.8 eV. Each search's energies count from the lowest, in DFT, of a few forms of the layer alone, among them any lower one that it had itself made. These reactions were searched, unless a note says otherwise: the sort that is fastest on the clean face and up to two others, at the roomiest places that the layer leaves, and the likeliest of a few sorts of attack on the inhibitor. For each, the precursor was lowered into the layer from up to 28 starts, held with its bonds half made, and annealed. The lowest structures were climbed to saddles, or scanned along those bonds. Where the top was low, the precursor was also drawn back out by stages, to look for a higher point on its way in. DFT then converged the best path's top and its products, but didn't follow the path between them. A saddle has a negative curvature in DFT along the reacting bonds, and may have soft unstable motions besides. Where none was reached, the top is a structure that springs held, without the springs' energy, which can lie above or below the true saddle. Where the way in has a top too, the values are for the one whose free energy at 500 K is estimated to be higher, and each rate takes whichever is higher by its own method and temperature. A second learned potential also annealed some of the best structures, and its structure is used where DFT found that clearly lower. A lower pose or path, or another reaction altogether, may exist.", "warnings": "The optimiser's points go through the program's interface for dynamics, which can warn of a trajectory's energy whenever the search jumps to an unrelated structure. A real change of electronic state at a given structure shows against its single point, and is then listed as a doubt.", "states": "All of these are r²SCAN+rVV10's, unless a key names another method. An atom's number is its place in the cell, and a bonded neighbour is any atom within about 1.3 times the sum of the covalent radii, which at a saddle can be a mere contact. Energies count from the surface before the step, with any arriving gas far away. Atoms' moments are Hirshfeld's. The dipole is the whole cell's, and is positive where its positive end is on top. The room above a site is the mean distance to the inhibitors' nearest heavy atom from points 1.5, 3 and 4.5 Å above it, each counted up to 6 Å. Positions are those of the precursor and the atoms that hold it, with the vacuum along +z.", "rates": "Rates are by transition-state theory, from each named method's energies on r²SCAN+rVV10's structures, with a value for each temperature. The spread is the range of the methods' logarithms. rev-vdW-DF2 and optB88-vdW are close kin, so their agreement shows little. Gases are ideal, with their translation, rigid rotation, symmetry number and spin. Estimated vibrations come from a rule of ours, which turns a gas's rigid motions into soft vibrations and is fitted to calculated ones, so their prefactors are only typical ones. On 919 calculated states, most of them outside that fit, it misses the free energy's thermal part by 12% on average (about 13-fold in a rate at 280 °C), and by far more with bulky ligands, so it's shifted to match a like calculated state where there is one. For a bulky precursor that is bonded or reacting on an insulator's layer, that shift instead comes from fits of ours to how tightly its structure is held, made on about 4,000 calculated states. With each face left out in turn, they miss those states' thermal part by 5% on average (about threefold in a rate at 250 °C). They're less sure in the most crowded states, and at a top that is no saddle. On a conductor's layer the same fits are used, and are less sure, since they were made on insulators. They're corrected there by half of their mean miss on the clean face, for that precursor or else for others. Every site is taken to cover 0.2 nm², to match the calculated one, to ignore its neighbours and to trap each molecule that strikes it while it's empty. Desorption follows from that by detailed balance. “At once” marks a constant over kT/h, about 10¹³ s⁻¹, where this theory fails and no spread is given. A reaction's rate is how fast an unreacted site is converted for good, if that were its only reaction. A product can fall back until its by-product leaves, or until a further step uses it up, which is assumed to take a second. Only the time that a site spends unreacted is counted, so a rate can exceed that step's. An H atom that splits off an arriving molecule on a metal is assumed not to return. The rate includes the wait for a molecule, so it can't exceed the collisions, and methods that all reach that limit may still differ on the barrier. Tunnelling, other conformers and a weakly bound molecule's free gliding are left out, so the spread isn't the whole error. These are single steps on an ideal face, and not rates of growth."}, "known_errors": ["A second check judged r²SCAN+rVV10's mean errors by pass marks that we fixed beforehand. Its measurements are mostly of small molecules, and its desorptions mostly of weakly bound ones, near 200 K. The 55 free-energy barriers to desorption from metals were 22% off, mostly too high, which passes, but is no better than guessing one value for all (rev-vdW-DF2 was 30% off, mostly too low, and misses). Without Au and Ag r²SCAN+rVV10's error is 32%, which would miss. The 31 on bare oxides and graphite were 18% off, which passes (rev-vdW-DF2 was 29% off, and misses). The 20 prefactors of desorption were 1.5 decades off, mostly too high, which only just passes, but is no better than guessing one value for all. The 16 free-energy barriers to a first reaction on metals were 26% off, mostly too low, which misses (rev-vdW-DF2 was 26% off, mostly too low, and misses). The 14 free-energy barriers to a layer's decomposition on metals were 51% off, mostly too high, which misses, and is no better than guessing one value for all (rev-vdW-DF2 was 50% off, and misses). The worst was four times too high, in a perfect layer that left its fragments no free site, and 3 more layers gave no value. The 10 chances that a precursor reacts at a collision were 4.2 decades off, too high in 8, which misses, and is no better than guessing one value for all (rev-vdW-DF2 was 4.0 decades off, too high in 8, and misses). About half of those references are our estimates from the dose that saturates a face, whereas the calculation is for its best site. The 12 chances that H₂ or CH₄ reacts at a collision with a metal were 1.6 decades off, too high in 12, which passes (rev-vdW-DF2 was 1.0 decades off, too high in 10, and passes). The 43 full layers' densities were 27% off, which misses. On metals the outcome was right for 42 of 43 molecules that react on heating, and 18 of 27 that leave whole, which misses. Another 5 of its slowest cases hadn't ended. No rate was checked for a precursor of Mo, Ru or Hf, on a native oxide, or for any precursor on a layer.", "The layer is one packing in a small periodic cell, on an ideal slab, and a missing molecule repeats in every cell. A real layer has a range of gaps, and boundaries and dirt, and can spread aside to make room. A co-reactant can also change it, as by hydrolysing a silane's remaining ligands. So these numbers don't say whether a real film grows. No barrier in a layer has been checked against a measurement.", "Forty cases on layers were searched again, from another seed and with twice the effort. In r²SCAN+rVV10, 76 bound states moved by 0.06 eV on average (5% of the binding), and three were lower by 0.2 to 0.9 eV. 126 reactions' tops moved by 0.15 eV (13% of their mean distance from the gas's level): 12 were lower by 0.2 to 1.3 eV, and 14 higher by 0.2 to 1.0. Both searches share their potentials and their rules for sites, and can miss the same path.", "Outside the rates, energies are electronic ones, extrapolated to no smearing, with no zero-point, thermal or entropy terms and no spin–orbit coupling. They hold for this slab and coverage, and the slab's size wasn't varied for this case.", "These are calculated steps on ideal slabs, and no forecast of whether or where a film grows, even where the methods agree. A rule that we built on such steps called 22 of 50 published cases of selective deposition rightly (44%), where always saying “no selectivity” gets 25."], "on_the_full_layer": {"the_layer_alone": {"room_above_the_roomiest_site_Å": 3.2, "work_function_eV": 3.33, "dipole_e_Å": 1.33}, "binding": {"value": {"quantity": "adsorption energy of the whole precursor, which is negative where it binds", "eV": {"r²SCAN+rVV10": -0.66, "optB88-vdW": -0.87, "rev-vdW-DF2": -0.58}, "agreement": "The slab's 3 methods with dispersion agree on the sign, and span 0.29 eV, or 44% of r²SCAN+rVV10's value."}, "held_by": "no bond or hydrogen bond, going by distances", "shortest_distances_Å": {"its Hf to an inhibitor's H": 3.01}, "height_of_its_Hf_above_the_undisturbed_layer's_highest_heavy_atom_Å": 3.9, "bader_charge_of_the_bound_molecule_e": 0.01}, "reactions": [{"sort": "scission of one of its C–H bonds", "equation": "HfCp(NMe₂)₃ → C₁₁H₂₂HfN₃* + H*, by C–H scission", "outcome": "DFT converged a saddle, which in the learned potential leads from the whole precursor to the products.", "doubts": ["Some of these results are doubtful; see the notes after them."], "values": [{"quantity": "energy of the saddle, from the layer and the gas apart", "eV": {"r²SCAN+rVV10": 0.52, "optB88-vdW": 0.41, "rev-vdW-DF2": 0.7}, "agreement": "The slab's 3 methods with dispersion agree on the sign, and span 0.29 eV, or 56% of r²SCAN+rVV10's value."}, {"quantity": "barrier, from the bound precursor to the saddle", "eV": {"r²SCAN+rVV10": 1.18, "optB88-vdW": 1.27, "rev-vdW-DF2": 1.28}, "agreement": "The slab's 3 methods with dispersion span 0.10 eV, or 8% of r²SCAN+rVV10's value."}, {"quantity": "that top less the same reaction's on the clean face, each from its own reactants apart, in its own cell and at its own best site, which needn't be the same one", "eV": {"r²SCAN+rVV10": 1.16, "optB88-vdW": 0.94, "rev-vdW-DF2": 1.04}, "agreement": "The slab's 3 methods with dispersion agree on the sign, and span 0.22 eV, or 19% of r²SCAN+rVV10's value."}, {"quantity": "reaction energy with all the products on the surface, from the layer and the gas apart", "eV": {"r²SCAN+rVV10": 0.39, "optB88-vdW": 0.27, "rev-vdW-DF2": 0.55}, "agreement": "The slab's 3 methods with dispersion agree on the sign, and span 0.28 eV, or 72% of r²SCAN+rVV10's value."}], "states": [{"state": "the reaction's top", "energy_eV": 0.52, "lengths_Å": {"C186–H190": 2.01, "H190–Cu88": 3.12, "C186–Cu88": 4.04}, "height_of_its_Hf_above_the_undisturbed_layer's_highest_heavy_atom_Å": 2.5, "bonded_neighbours_Å": {"Cu88": "9 Cu at 2.44 to 2.51", "H190": "Cu92 1.78, Cu91 1.79, Cu87 1.81"}, "bader_charges_e": {"Cu88": -0.06, "C186": 0.55, "H190": -0.26}, "work_function_eV": 2.36, "dipole_e_Å": 2.13}, {"state": "the products on the surface", "energy_eV": 0.39, "lengths_Å": {"C186–H190": 3.31, "H190–Cu88": 1.71, "C186–Cu88": 4.98}, "height_of_its_Hf_above_the_undisturbed_layer's_highest_heavy_atom_Å": 3.1, "bader_charges_e": {"Cu88": 0.06, "C186": 0.54, "H190": -0.31}, "moments_muB": {"cell": 0.54, "Cu88": 0.0, "C186": 0.27, "H190": 0.0}, "work_function_eV": 2.34, "dipole_e_Å": 2.14}], "notes_on_the_results": {"doubts": ["Its product has a HfC₁₁H₂₂N₃ with no bond to the face or the layer. Whether that would stay wasn't calculated.", "The search moved inhibitors by up to 2.5 Å across the face, and the energies include that. No barrier to those moves was calculated, so the layer may block more than this shows."]}}, {"sort": "scission of its Hf–NMe₂ bond", "equation": "HfCp(NMe₂)₃ → Hf(C₅H₅)(NMe₂)₂* + NMe₂*", "outcome": "DFT converged a saddle, which in the learned potential leads from the whole precursor to the products.", "doubts": ["Some of these results are doubtful; see the notes after them."], "values": [{"quantity": "energy of the saddle, from the layer and the gas apart", "eV": {"r²SCAN+rVV10": 1.71, "optB88-vdW": 1.55, "rev-vdW-DF2": 1.89}, "agreement": "The slab's 3 methods with dispersion agree on the sign, and span 0.34 eV, or 20% of r²SCAN+rVV10's value."}, {"quantity": "barrier, from the bound precursor to the saddle", "eV": {"r²SCAN+rVV10": 2.37, "optB88-vdW": 2.41, "rev-vdW-DF2": 2.47}, "agreement": "The slab's 3 methods with dispersion span 0.10 eV, or 4% of r²SCAN+rVV10's value."}, {"quantity": "that top less the same reaction's on the clean face, each from its own reactants apart, in its own cell and at its own best site, which needn't be the same one", "eV": {"r²SCAN+rVV10": 2.48, "optB88-vdW": 1.94, "rev-vdW-DF2": 2.09}, "agreement": "The slab's 3 methods with dispersion agree on the sign, and span 0.54 eV, or 22% of r²SCAN+rVV10's value."}, {"quantity": "reaction energy with all the products on the surface, from the layer and the gas apart", "eV": {"r²SCAN+rVV10": 1.34, "optB88-vdW": 1.28, "rev-vdW-DF2": 1.6}, "agreement": "The slab's 3 methods with dispersion agree on the sign, and span 0.32 eV, or 24% of r²SCAN+rVV10's value."}], "states": [{"state": "the reaction's top", "energy_eV": 1.71, "lengths_Å": {"Hf164–N185": 3.45, "N185–Cu82": 2.87}, "height_of_its_Hf_above_the_undisturbed_layer's_highest_heavy_atom_Å": 2.1, "bonded_neighbours_Å": {"Cu82": "9 Cu at 2.45 to 2.54", "N185": "C186 1.39, C184 1.45, Cu104 2.02"}, "bader_charges_e": {"Cu82": 0.01, "Hf164": 2.24, "N185": -1.12}, "work_function_eV": 2.39, "dipole_e_Å": 2.11}, {"state": "the products on the surface", "energy_eV": 1.34, "lengths_Å": {"Hf164–N185": 3.71, "N185–Cu82": 2.06}, "height_of_its_Hf_above_the_undisturbed_layer's_highest_heavy_atom_Å": 2.0, "bonded_neighbours_Å": {"Cu82": "N185 2.06, 9 Cu at 2.48 to 2.61", "N185": "C186 1.40, C184 1.45, Cu82 2.06, Cu104 2.16"}, "bader_charges_e": {"Cu82": 0.17, "Hf164": 2.25, "N185": -1.1}, "work_function_eV": 2.18, "dipole_e_Å": 2.28}], "notes_on_the_results": {"doubts": ["The search moved inhibitors by up to 1.7 Å across the face, and the energies include that. No barrier to those moves was calculated, so the layer may block more than this shows."]}}, {"sort": "an attack at the O that anchors the inhibitor, with a ligand going to the face's Cu", "equation": "[C₃H₇O]* + HfCp(NMe₂)₃ → NMe₂* + [C₃H₇O]Hf(C₅H₅)(NMe₂)₂", "outcome": "DFT converged a saddle. On the way in between the inhibitors, the potential found no hump that lay above both its own top of the reaction and a level 1.1 eV under the gas.", "doubts": ["Some of these results are doubtful; see the notes after them."], "values": [{"quantity": "energy of the saddle, from the layer and the gas apart", "eV": {"r²SCAN+rVV10": 1.18, "optB88-vdW": 0.99, "rev-vdW-DF2": 1.37}, "agreement": "The slab's 3 methods with dispersion agree on the sign, and span 0.38 eV, or 32% of r²SCAN+rVV10's value."}, {"quantity": "barrier, from the bound precursor to the saddle", "eV": {"r²SCAN+rVV10": 1.85, "optB88-vdW": 1.85, "rev-vdW-DF2": 1.95}, "agreement": "The slab's 3 methods with dispersion span 0.10 eV, or 5% of r²SCAN+rVV10's value."}, {"quantity": "reaction energy with all the products on the surface, from the layer and the gas apart", "eV": {"r²SCAN+rVV10": -0.76, "optB88-vdW": -0.99, "rev-vdW-DF2": -0.66}, "agreement": "The slab's 3 methods with dispersion agree on the sign, and span 0.33 eV, or 43% of r²SCAN+rVV10's value."}, {"quantity": "reaction energy with its last product in the gas, from the layer and the gas apart", "eV": {"r²SCAN+rVV10": -0.26, "optB88-vdW": -0.31, "rev-vdW-DF2": -0.36}, "agreement": "The slab's 3 methods with dispersion agree on the sign, and span 0.10 eV, or 38% of r²SCAN+rVV10's value."}], "states": [{"state": "the reaction's top", "energy_eV": 1.18, "lengths_Å": {"Hf164–O123": 2.04, "Hf164–N176": 2.4, "N176–Cu82": 2.55}, "height_of_its_Hf_above_the_undisturbed_layer's_highest_heavy_atom_Å": 1.7, "bonded_neighbours_Å": {"Cu82": "9 Cu at 2.49 to 2.67", "O123": "C121 1.37, Hf164 2.04", "Hf164": "O123 2.04, N185 2.05, N194 2.21, N176 2.40, H181 2.30, C168 2.59, C169 2.60, C167 2.60, C165 2.61, C166 2.62, C177 2.65", "N176": "C175 1.44, C177 1.44, Hf164 2.40"}, "bader_charges_e": {"Cu82": 0.13, "O123": -1.24, "Hf164": 2.46, "N176": -1.14}, "work_function_eV": 4.15, "dipole_e_Å": 0.67}, {"state": "the products on the surface", "energy_eV": -0.76, "lengths_Å": {"Hf164–O123": 1.94, "Hf164–N176": 5.26, "N176–Cu82": 2.0}, "height_of_its_Hf_above_the_undisturbed_layer's_highest_heavy_atom_Å": 3.1, "bonded_neighbours_Å": {"O123": "C121 1.40, Hf164 1.94", "N176": "C177 1.46, C175 1.46, Cu82 2.00, Cu104 2.03"}, "bader_charges_e": {"Cu82": 0.18, "O123": -1.26, "Hf164": 2.41, "N176": -1.09}, "work_function_eV": 3.37, "dipole_e_Å": 1.31}, {"state": "the surface without what leaves", "energy_eV": -0.26, "lengths_Å": {"N176–Cu82": 3.75}, "bonded_neighbours_Å": {"Cu82": "9 Cu at 2.43 to 2.54"}, "bader_charges_e": {"Cu82": -0.02, "N176": -1.09}, "work_function_eV": 3.4, "dipole_e_Å": 1.28}], "notes_on_the_results": {"doubts": ["Its saddle wasn't followed down to the reactants and the products.", "The surface without what leaves was built afresh from the undisturbed layer, which gave a lower form than the search's own. No path to that form was searched."]}}], "not_searched": ["The clean face's reaction HfCp(NMe₂)₃ → Hf(NMe₂)₃* + C₅H₅* wasn't searched here."], "rates": {"celsius": [150, 250, 350], "gas_pressure_Pa": 10, "log10_collisions_with_a_site_per_second": [4.1, 4.1, 4.0], "the_whole_molecule": {"vibrations": "estimated", "entropy_of_adsorption_J_per_mol_K_at_250_C_and_1_bar": -215, "desorption": {"log10_rate_constant_per_second": {"r²SCAN+rVV10": [12.5, "at once", "at once"], "rev-vdW-DF2": ["at once", "at once", "at once"], "optB88-vdW": [10.1, 11.9, 13.0]}}, "log10_share_of_sites_taken_if_it_did_not_react": {"r²SCAN+rVV10": [-8.4, -9.7, -10.6], "rev-vdW-DF2": [-9.4, -10.5, -11.3], "optB88-vdW": [-6.0, -7.8, -9.0], "spread": [3.4, 2.7, 2.3]}}, "reactions": [{"equation": "HfCp(NMe₂)₃ → C₁₁H₂₂HfN₃* + H*, by C–H scission", "vibrations": "estimated", "over_its_transition_state_from_the_bound_molecule": {"log10_prefactor_per_second_at_250_C": 12.2, "arrhenius_activation_energy_eV_at_250_C": {"r²SCAN+rVV10": 1.05, "rev-vdW-DF2": 1.15, "optB88-vdW": 1.14}, "log10_rate_constant_per_second": {"r²SCAN+rVV10": [-0.3, 2.1, 3.7], "rev-vdW-DF2": [-1.5, 1.1, 2.9], "optB88-vdW": [-1.4, 1.2, 3.0], "spread": [1.2, 1.0, 0.8]}}, "log10_reverse_rate_constant_per_second": {"r²SCAN+rVV10": [10.4, 10.7, 11.0], "rev-vdW-DF2": [10.2, 10.6, 10.9], "optB88-vdW": [10.3, 10.7, 10.9], "spread": [0.2, 0.1, 0.1]}, "log10_chance_that_a_colliding_molecule_reacts_before_it_leaves": {"r²SCAN+rVV10": [-12.9, -11.7, -11.0], "rev-vdW-DF2": [-15.0, -13.5, -12.4], "optB88-vdW": [-11.5, -10.7, -10.1], "spread": [3.5, 2.8, 2.3]}, "log10_rate_per_site_per_second_if_it_were_the_only_reaction": {"r²SCAN+rVV10": [-8.7, -7.7, -6.9], "rev-vdW-DF2": [-10.9, -9.4, -8.4], "optB88-vdW": [-7.4, -6.6, -6.0], "spread": [3.5, 2.8, 2.4]}}, {"equation": "HfCp(NMe₂)₃ → Hf(C₅H₅)(NMe₂)₂* + NMe₂*", "vibrations": "estimated", "over_its_transition_state_from_the_bound_molecule": {"log10_prefactor_per_second_at_250_C": 11.7, "log10_rate_constant_per_second": {"r²SCAN+rVV10": [-15.0, -9.9, -6.5], "rev-vdW-DF2": [-16.2, -10.9, -7.3], "optB88-vdW": [-15.5, -10.3, -6.8], "spread": [1.2, 1.0, 0.8]}}, "log10_rate_per_site_per_second_if_it_were_the_only_reaction": {"r²SCAN+rVV10": [-33.0, -30.0, -27.9], "rev-vdW-DF2": [-36.1, -32.5, -30.0], "optB88-vdW": [-32.3, -29.4, -27.4], "spread": [3.8, 3.1, 2.6]}}, {"equation": "[C₃H₇O]* + HfCp(NMe₂)₃ → NMe₂* + [C₃H₇O]Hf(C₅H₅)(NMe₂)₂, where the inhibitor's group is in square brackets", "vibrations": "estimated", "over_its_transition_state_from_the_bound_molecule": {"log10_prefactor_per_second_at_250_C": 9.8, "log10_rate_constant_per_second": {"r²SCAN+rVV10": [-11.7, -7.6, -4.8], "rev-vdW-DF2": [-13.0, -8.6, -5.7], "optB88-vdW": [-11.8, -7.7, -4.9], "spread": [1.3, 1.0, 0.9]}}, "log10_rate_per_site_per_second_if_it_were_the_only_reaction": {"r²SCAN+rVV10": [-20.2, -17.4, -15.4], "rev-vdW-DF2": [-22.4, -19.2, -16.9], "optB88-vdW": [-17.8, -15.5, -13.9], "spread": [4.6, 3.7, 3.0]}}]}}, "run_times": ["annealing of the layer with the learned potential PET-MAD and D3(BJ), 2 runs (152 to 163 atoms): 599 to 608 s each on 16 vCPUs (AMD EPYC).", "search for the precursor's poses on the layer with the learned potential PET-MAD and D3(BJ), 2 runs (190 to 201 atoms): 963 to 1,386 s each on 16 vCPUs (AMD EPYC, Intel Xeon).", "search for the precursor's reaction in the layer with the learned potential PET-MAD and D3(BJ), 6 runs (190 to 201 atoms): 2,195 to 6,231 s each on 16 vCPUs (AMD EPYC).", "r²SCAN+rVV10 relaxation of a molecule in the DFT code, with the learned potential PET-MAD choosing the steps, 3 runs (38 to 40 atoms): 70 to 160 s each on 16 vCPUs (AMD EPYC).", "r²SCAN+rVV10 single point of a molecule in the DFT code, with a search for lower electronic states, 3 runs (38 to 40 atoms): 49 to 244 s each on 16 vCPUs (AMD EPYC, Intel Xeon).", "r²SCAN+rVV10 relaxation, with the learned potential PET-MAD choosing the steps, 20 runs (150 to 201 atoms): 82 to 1,625 s each on 16 vCPUs (AMD EPYC, Intel Xeon).", "anneals by molecular dynamics, and relaxations with a learned potential, and not DFT, 12 runs (190 to 201 atoms): 159 to 222 s each on one shared H100.", "a run of the DFT code that needed more memory, 24 runs (190 to 201 atoms): 989 to 5,842 s each on 16 vCPUs (AMD EPYC, Intel Xeon).", "r²SCAN+rVV10 single point, with a search for lower electronic states, 3 runs (190 to 201 atoms): 940 to 2,257 s each on 32 vCPUs (AMD EPYC, Intel Xeon).", "r²SCAN+rVV10 single point, with a search for lower electronic states, 18 runs (150 to 201 atoms): 993 to 5,631 s each on 16 vCPUs (AMD EPYC, Intel Xeon).", "r²SCAN+rVV10 search for a saddle in the DFT code, with the learned potential PET-MAD choosing the steps, 9 runs (190 to 201 atoms): 564 to 7,306 s each on 16 vCPUs (AMD EPYC, Intel Xeon).", "r²SCAN+rVV10 relaxation, with the learned potential PET-MAD choosing the steps (201 atoms): 1,419 s on 32 vCPUs (Intel Xeon).", "rev-vdW-DF2 single point, with a search for lower electronic states, 8 runs (150 to 190 atoms): 636 to 4,137 s each on 16 vCPUs (AMD EPYC, Intel Xeon).", "optB88-vdW single point, with a search for lower electronic states, 8 runs (150 to 201 atoms): 508 to 1,710 s each on 16 vCPUs (AMD EPYC, Intel Xeon).", "rev-vdW-DF2 single point of a molecule in the DFT code, with a search for lower electronic states, 3 runs (38 to 40 atoms): 27 to 129 s each on 16 vCPUs (AMD EPYC, Intel Xeon).", "optB88-vdW single point of a molecule in the DFT code, with a search for lower electronic states, 3 runs (38 to 40 atoms): 30 to 109 s each on 16 vCPUs (AMD EPYC, Intel Xeon).", "rev-vdW-DF2 single point, with a search for lower electronic states, 12 runs (190 to 201 atoms): 495 to 2,701 s each on 32 vCPUs (AMD EPYC, Intel Xeon).", "optB88-vdW single point, with a search for lower electronic states, 12 runs (190 to 201 atoms): 403 to 1,280 s each on 32 vCPUs (AMD EPYC, Intel Xeon)."]}